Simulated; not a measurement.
{"formula": "LaMgAuGe2", "space_group": "I-4m2", "property": "relaxed structure and formation energy", "method": {"name": "r²SCAN", "program": "dft", "known_error": "On alloys and other crystals with few anions or none in our tests, it missed measured formation enthalpies by 0.05 eV per atom and volumes by 1.5% on average. Its competing phases and elements may have used any of our builds. Put on one zero, their energies agreed within 0.13 meV per atom in nine of ten, but about one magnetic run in fifty ended in another state."}, "notes": ["A learned potential took the relaxation's first steps, and DFT finished it. No distortion of lower symmetry was looked for, except any that an order of spins or orbitals brings, so the crystal may be unstable against one.", "The values with spin–orbit coupling rest on a further run, with no atom moved. All the others leave it out.", "The hull is built from a list of measured and predicted phases of these elements, in the same method. Most of those were relaxed by a learned potential and then loosely by DFT, which in a few left the potential's cell as it was.", "In our tests the cohesive energies of 22 transition metals missed by 0.4 eV per atom on average, and a compound carries its elements' errors in proportion.", "The states at the Fermi level are averaged over about 0.1 eV.", "The formation energy is relative to double hcp La, hcp Mg, fcc Au and diamond Ge.", "Our list of phases has no other structure of this formula, so none was compared."], "values": {"formation_energy_eV_per_atom": -0.69, "energy_above_hull_meV_per_atom": 20, "cohesive_energy_eV_per_atom": 4.05, "band_gap_eV": 0.0, "states_at_fermi_level_per_eV_per_atom": 0.52, "unenhanced_sommerfeld_coefficient_mJ_per_K2_per_mol_of_atoms": 1.23, "density_g_per_cm3": 7.93, "volume_Å3_per_atom": 21.17, "magnetic_order": "none", "formation_energy_with_spin_orbit_eV_per_atom": -0.7, "band_gap_with_spin_orbit_eV": 0.0, "states_at_fermi_level_with_spin_orbit_per_eV_per_atom": 0.49, "dimensions_of_bonding": 3, "is_polar": false, "nearest_neighbours_Å": {"Ge–Ge": 2.49, "Au–Ge": 2.68, "Mg–Ge": 2.68, "La–Ge": 3.3}, "neighbours": {"La": "8 Ge at 3.30 Å, 4 Mg at 3.56 Å and 4 Au at 3.56 Å", "Mg": "4 Ge at 2.68 Å, 4 Au at 3.06 Å and 4 La at 3.56 Å", "Au": "4 Ge at 2.68 Å, 4 Mg at 3.06 Å and 4 La at 3.56 Å", "Ge": "1 Ge at 2.49 Å, 2 Mg at 2.68 Å, 2 Au at 2.68 Å and 4 La at 3.30 Å"}, "lowest_mixture_of_other_formulas": [{"formula": "La2AuGe3", "space_group": "C2/m", "share_of_atoms": 0.45, "formation_energy_eV_per_atom": -0.89, "structure_is_from": "Alexandria"}, {"formula": "MgAu", "space_group": "Pm-3m", "share_of_atoms": 0.25, "formation_energy_eV_per_atom": -0.61, "structure_is_from": "the Materials Project"}, {"formula": "La2MgGe6", "space_group": "C2/m", "share_of_atoms": 0.225, "formation_energy_eV_per_atom": -0.582, "structure_is_by_analogy": true}, {"formula": "Mg2Ge", "space_group": "Fm-3m", "share_of_atoms": 0.075, "formation_energy_eV_per_atom": -0.351, "structure_is_from": "the Materials Project"}], "energy_above_that_mixture_meV_per_atom": 20}, "structure": {"cell": {"a": 4.327, "c": 11.309}, "sites": [["La", "2a", 0, 0, 0], ["Mg", "2c", 0, 0.5, 0.25], ["Au", "2d", 0, 0.5, 0.75], ["Ge", "4e", 0, 0, 0.3899]], "relaxed_in": "r²SCAN", "before_relaxation": {"source": "a calculated one from the Open Quantum Materials Database", "space_group": "I-4m2", "cell": {"a": 4.306, "c": 11.584}, "sites": [["La", "2a", 0, 0, 0], ["Mg", "2c", 0, 0.5, 0.25], ["Au", "2d", 0, 0.5, 0.75], ["Ge", "4e", 0, 0, 0.3915]]}}, "notes_on_the_results": {"notes": ["The relaxed crystal is itself among the listed phases, one from OQMD.", "No lower state came from starting with parallel or opposed spins."]}, "run_times": {"relaxation_and_ground_state": ["The learned potential PET-MAD, first guess at the structure, which DFT may not use (5 atoms): 14 s on 4 vCPUs (AMD EPYC).", "r²SCAN single point, 8 runs: from 9 s (5 atoms, 100 k-points, spin-polarised) to 27 s (10 atoms, 144 k-points, spin-polarised, light settings) on 4 vCPUs (AMD EPYC), summing to 1.8 min.", "r²SCAN single point (10 atoms, 144 k-points, spin-polarised, light settings): 13 s on 16 vCPUs (AMD EPYC).", "r²SCAN relaxation (5 atoms, 400 k-points, 5 steps): 19 s on 4 vCPUs (AMD EPYC).", "r²SCAN single point with band energies (5 atoms, 400 k-points, bands at 184 k-points): 20 s on 4 vCPUs (AMD EPYC).", "r²SCAN single point with density of states (5 atoms, 243 k-points, 1,944-point k-mesh for the density of states): 20 s on 4 vCPUs (AMD EPYC).", "r²SCAN+SOC single point with density of states (5 atoms, 243 k-points, 1,944-point k-mesh for the density of states): 20 s on 16 vCPUs (AMD EPYC).", "Together these used 21 vCPU-minutes."]}}